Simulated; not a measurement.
{"formula": "AgMoF6", "space_group": "P-1", "property": "electric field gradients and quadrupole couplings", "method": {"name": "r²SCAN+U (U = 2.7 eV on Mo)", "program": "dft", "known_error": "In our tests on 74 crystals, none a known magnet or with a U, 83 quadrupole couplings lay typically 10% from the measured ones, but small ones can be far off, and in four salts with nearly degenerate d orbitals Fe's Mössbauer splittings were mostly 1.6 to 3 times too large."}, "notes": ["The gradients are for atoms at rest. Vzz is the tensor's principal value of largest size. A coupling is the size of eQVzz/h, for the isotope's tabulated quadrupole moment Q (Stone, IAEA, INDC(NDS)-0833, 2021). A site's number counts its element's sites in the structure's order.", "The gradients are those of the magnetic state, whose order, uneven filling of the orbitals or slight distortion can give a site a gradient or an asymmetry that the structure's symmetry forbids. Where it makes a site's atoms differ, the largest is given. An NQR line leaves out the hyperfine field of that order, which would split it.", "The remaining notes are on the crystal's structure and ground state.", "The gap in r²SCAN+U may be too narrow, but a U on Mo or W can also open a gap in a crystal that is really a metal.", "r²SCAN+U can choose the wrong magnetic order, or give one to a crystal that really has none.", "A U can give moments to a compound with one d electron that really has none, as it does the metal SrVO₃, and VO₂, whose ions really pair.", "With a U, an order of the d orbitals can distort a crystal far more than it really does."], "caution": "The crystal's structure or ground state is in some doubt; see the notes after the results.", "structure": {"cell": {"a": 5.11, "b": 5.252, "c": 6.049, "alpha": 64.77, "beta": 65.17, "gamma": 61.33}, "sites": [["Ag", "1a", 0, 0, 0], ["Mo", "1h", 0.5, 0.5, 0.5], ["F", "2i", 0.1225, 0.448, 0.7114], ["F", "2i", 0.287, 0.8678, 0.2821], ["F", "2i", 0.4367, 0.7166, 0.709]], "relaxed_in": "r²SCAN+U (U = 2.7 eV on Mo)", "starting_structure": "a calculated one from the Open Quantum Materials Database"}, "values": {"sites": {"Ag": {"Vzz_1e21_V_per_m2": -3.27, "asymmetry": 0.37}, "Mo": {"Vzz_1e21_V_per_m2": 15.9, "asymmetry": 0.19, "Vzz_axis": "at 40° to its shortest bond (to F)", "isotope": "95Mo", "quadrupole_coupling_size_MHz": 8.45, "highest_NQR_line_MHz": 2.52}, "F1": {"Vzz_1e21_V_per_m2": 7.23, "asymmetry": 0.42}, "F2": {"Vzz_1e21_V_per_m2": 8.69, "asymmetry": 0.62}, "F3": {"Vzz_1e21_V_per_m2": 6.91, "asymmetry": 0.5}}}, "ground_state": {"method": "r²SCAN+U", "program": "dft", "energy_above_hull_meV_per_atom": 0, "magnetic_order": "ferromagnetic", "kind_of_order_is_decided_in_this_method": false}, "notes_on_the_results": {"notes": ["By Löwdin's projections, Mo's d orbitals hold 3.56 electrons, and dxy + dx²−y² − (dxz + dyz)/2 − dz² is +0.57, with z along the axis of Vzz. These counts move charge from anions to cations, so they compare only between sites with like neighbours, and to about 0.03 electron. A positive imbalance makes Vzz more positive, but uneven p orbitals, which aren't counted, often outweigh it.", "The remaining notes are on the crystal's structure and ground state.", "The crystal's relaxation began in space group R-3 with 8 atoms in the primitive cell, and didn't keep that symmetry.", "The magnetic order is undecided, since the lowest states are too close to rank with confidence.", "The gap depends on the order: in r²SCAN+U and on the same k-points, another state, with opposed spins and no net moment, has a gap that is 0.25 eV wider.", "The electrons with a U may settle in several states, and this is the lowest that a search found in this cell."]}, "run_times": {"this_property": ["r²SCAN+U single point with electric field gradients (8 atoms, 288 k-points, spin-polarised): 14 s on 16 vCPUs (Intel Xeon).", "r²SCAN+U single point (8 atoms, 288 k-points, spin-polarised): 35 s on 16 vCPUs (Intel Xeon).", "Together these used 13 vCPU-minutes."]}}